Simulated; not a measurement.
{"film": "amorphous In–Ga–Zn oxide (In:Ga:Zn = 4:1:1)", "defect": "an oxygen vacancy", "method": "Plane-wave PAW DFT in VASP 6.6.1, with the potentials In_d, Ga_d_GW, Zn, O and H, at 450 eV, in a periodic amorphous cell of about 72 metal atoms, made self-consistent at the one k-point (¼, ¼, ¼). Each run begins with a rough one in PBEsol, which in a charged cell gives a BRMIX warning, as it starts from neutral atoms. Every run is a single point at a structure that r²SCAN relaxed in our DFT code, in a cell that a learned potential had quenched. A defect's structure is a minimum from a search about one site. It needn't be the lowest there, nor its charge the stable one. The cell has one defect for about 100 O, and a uniform background cancels any charge. Its O are matched to the perfect film's by the least movement, which also names any vacant site, and a distance from the defect is from the nearest of that site and its H. r²SCAN and LAK are meta-GGAs, and HSE06 is a screened hybrid. A shift is a core electron's binding energy, as XPS sees it, less its element's mean in the perfect cell. An initial-state shift has no hole, and is that of the depth of r²SCAN's 1s level, for the metals too. A shift with the hole comes from the cost in total energy of taking an electron from one atom's O 1s, In 3d, Ga 2p or Zn 2p shell and out of the cell, while the valence electrons relax, without spin, and the atoms and the other core electrons are held. That cost less the 1s level's depth is set against its mean over eight O, or two atoms of that metal, drawn at random from the perfect cell, and the difference is added to the initial-state shift. A defect's cell is aligned with the perfect one on the levels of the half of the atoms that lie furthest from the defect. The atoms described are any hydroxyl's O, the nearest metal to any H on metal and, where electrons are trapped, the nearby metal or pair of metals whose spheres gain most s electrons in r²SCAN. Beside an H, those must also match the metals that hold the electrons in our DFT code. If that leaves no O or no metal, the most changed one is added, which is that within 4 Å whose 1s level the defect moves most, up or down. In, Ga and Zn count as bonded to O within 2.65, 2.35 and 2.5 Å, and to H within 2.45, 2.2 and 2.25, and H to O within 1.3.", "film's_making": "The film is modelled by 7 cubic, periodic and stoichiometric cells of 174 atoms, with no surface and no hydrogen of their own. A learned potential cooled each from a melt, at 10 K/ps from 1,900 to 700 K, at no pressure. 1 more of this film's cells was dropped for beginning to crystallise. r²SCAN relaxed the cells to zero pressure, though a cube keeps a shear stress of about 1 GPa, and aged them: it put a vacancy (neutral, and +2) or a proton at each O, or a hydride beside each metal atom, relaxed, undid that and relaxed again, and kept any form that was over 0.04 eV lower with no O–O or metal–metal bond. A wider search can still find lower ones. A sputtered or ALD film isn't made so, and its structure may differ.", "known_errors": "An initial-state shift can have the wrong sign beside a defect: in our first 450 or so defects, r²SCAN's hole added 0.4 to 1.0 eV at a hydroxyl, and took 0.3 to 1.0 eV from a metal with trapped electrons, 0.2 ± 0.1 from a hydride's metal and 0.1 ± 0.2 from an O beside a vacancy. Beside a charged defect that was alone, with no free carriers, the shifts would be roughly 0.2 eV higher for each positive charge and lower for each negative one, which can be 100% of them, and that isn't added. The few drawn atoms leave the zero of the shifts with a hole unsure by about 0.04 eV, or 8% of a shift of 0.5 eV. In five defects' cells, a cutoff of 600 eV or four k-points moved r²SCAN's shifts by at most 0.01 eV, or 2% of their mean size. Between gases, such shifts were within about 5% of those of PySCF with all electrons, though each metal had only two or three gases. No larger cell was tried, and no second code has repeated a film.", "lab_check": "Against hydroxyls' measured O 1s shifts in eight crystalline hydroxides and oxyhydroxides, r²SCAN's were 14% (0.16 eV) off on average, mostly too small, which passes our bar of 25%. LAK's and HSE06's were 12% off. In amorphous InGaZnO₄, ZnGa₂O₄ and ZnAl₂O₄, seven separations of O 1s from a metal's line, less the same in that metal's own oxide, were 92% (0.23 eV) off in r²SCAN, which misses that bar, though the sources themselves scatter by 0.1 to 0.3 eV. The shifts of metal–metal bonds in GaSe and InSe had the right sign and were 33% too small, but are too few for a test. No shift at a vacancy or a hydride was checked.", "series": "XPS shifts: oxygen vacancies in amorphous In–Ga–Zn oxide (In:Ga:Zn = 4:1:1)", "cell": {"name": "cell 1, site 134", "atoms_with_no_defect": "In48 Ga12 Zn12 O102", "side_Å": 13.16, "film's_density_g/cm³": 6.37}, "charge": "+2", "metals_about_the_vacant_site_in_the_perfect_film": "In2Ga2", "atoms_within_4_Å_of_the_defect_or_described_below,_by_their_numbers_in_this_cell,_xyz_in_Å": "the vacant site: 0.00 0.00 0.00; Ga 54: 1.26 1.09 1.47; In 4: -1.28 1.42 -1.25; O 90: 1.21 -0.81 1.79; O 120: 0.12 0.15 -2.39; O 146: 2.37 0.49 -0.12; In 18: 1.59 -1.04 -1.56; O 123: -0.74 -2.58 -0.09; O 143: -2.47 -0.10 1.23; Ga 53: -1.79 -1.78 1.20; O 166: -2.38 -0.38 -1.45; O 132: -0.25 1.31 2.62; O 118: -1.73 2.58 0.57; Zn 71: 2.88 -1.40 0.87; O 137: 0.07 3.01 -1.41; O 75: 1.20 3.00 0.88; Ga 58: -2.12 1.46 2.26; O 131: 2.23 -2.74 -0.40; O 128: -1.29 -1.98 2.97; In 2: 0.51 -0.97 3.78; Ga 56: -0.38 3.93 0.37; In 20: -1.89 -0.85 -3.39; In 11: 0.74 -3.83 0.75; In 6: 2.12 3.10 -1.31", "about_this_form": ["A wider search in r²SCAN has since found a lower form at this site and charge.", "The film doesn't go back once this defect is undone, so its changes include a lasting rearrangement."], "atoms": [{"line": "O 1s of atom 120", "is": "the most changed O within 4 Å", "neighbours_(and_how_many_O_each_metal_has)": "In at 2.06 Å (5 O), In at 2.13 Å (5 O), In at 2.21 Å (5 O), In at 2.45 Å (5 O)", "from_the_defect_Å": 2.4, "in_the_perfect_film": "In at 2.06 Å (5 O), In at 2.07 Å (6 O), In at 2.13 Å (6 O)", "moved_from_there_Å": 0.32, "initial-state_shift_in_r²SCAN_eV": 0.59, "of_which_the_change_from_the_perfect_film_eV": 0.82, "shift_with_the_hole_eV": {"r²SCAN": 0.41, "LAK": 0.43, "HSE06": 0.45}}, {"line": "In 3d of atom 4", "is": "the most changed metal within 4 Å", "neighbours": "O at 2.06, 2.10, 2.12, 2.21 and 2.21 Å; nearest metal Ga at 3.12 Å", "from_the_defect_Å": 2.29, "in_the_perfect_film": "O at 2.07, 2.12, 2.13, 2.23, 2.28 and 2.28 Å; nearest metal Ga at 3.20 Å", "moved_from_there_Å": 0.22, "initial-state_shift_in_r²SCAN_eV": 0.14, "of_which_the_change_from_the_perfect_film_eV": 0.47, "shift_with_the_hole_eV": {"r²SCAN": 0.04, "LAK": 0.07, "HSE06": 0.05}}], "other_atoms_within_4_Å": {"columns": "the atom (and its neighbours), its distance from the defect in Å, its initial-state shift in r²SCAN, and the change in that from the perfect film, in eV", "rows": ["Ga 54 (5 O) 2.22 0.32 0.34", "O 90 (InGaZn, was In2GaZn) 2.31 -0.20 -0.37", "O 146 (In2GaZn, was In3Ga) 2.42 0.55 0.68", "In 18 (5 O, was 6 O) 2.45 0.72 0.42", "O 123 (In2Ga) 2.68 0.61 0.35", "O 143 (InGa2, was In2Ga2) 2.77 -0.02 -0.71", "Ga 53 (4 O, was 5 O) 2.79 0.30 0.05", "O 166 (In3, was In3Ga) 2.81 -0.14 -0.47", "O 132 (Ga2Zn) 2.94 -0.07 0.13", "O 118 (In2Ga2) 3.16 0.52 0.12", "Zn 71 (5 O, was 4 O) 3.31 0.32 -0.08", "O 137 (In2Ga) 3.33 -0.60 0.31", "O 75 (In2Ga2) 3.35 0.21 0.15", "Ga 58 (5 O) 3.42 -0.19 -0.33", "O 131 (In3Zn) 3.55 0.70 0.04", "O 128 (In3Ga) 3.79 0.55 0.25", "In 2 (5 O) 3.93 -0.05 -0.02", "Ga 56 (5 O) 3.96 0.25 0.44", "In 20 (5 O, was 4 O) 3.97 0.38 -0.31", "In 11 (5 O, was 6 O) 3.97 0.15 0.23", "In 6 (5 O, was 6 O) 3.97 -0.01 0.32"]}, "initial-state_shifts_in_r²SCAN_of_the_cell's_101_O": {"mean_change_from_the_perfect_film_of_the_12_within_4_Å_eV": 0.11, "greatest_eV": {"here": 0.86, "at_the_same_sites_in_the_perfect_film": 0.9}, "number_over_+0.8_eV": {"here": 2, "at_the_same_sites_in_the_perfect_film": 1}}, "rough_addition_to_the_shifts_beside_the_defect_if_it_were_alone,_with_no_background_or_free_carriers,_as_a_point_charge_in_the_film's_calculated_static_permittivity_eV": 0.36, "mean_seconds_for_one_hole_on_16_vCPUs,_with_the_last_two_starting_from_r²SCAN's_orbitals": {"the start in PBEsol": 212, "r²SCAN": 342, "LAK": 444, "HSE06": 2284}, "run_times": ["r²SCAN ground state, with core levels and field gradients, in VASP, 2 runs (173 to 174 atoms): 475 to 723 s each on 16 vCPUs (Intel Xeon).", "single points with a core hole in r²SCAN, then LAK, then HSE06, in VASP, 2 runs (173 atoms): 3,282 to 3,284 s each on 16 vCPUs (AMD EPYC, Intel Xeon).", "LAK ground state, with core levels and field gradients, in VASP (173 atoms): 1,268 s on 16 vCPUs (AMD EPYC).", "HSE06 ground state, with core levels and field gradients, in VASP (173 atoms): 2,109 s on 16 vCPUs (AMD EPYC)."]}